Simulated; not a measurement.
{"formula": "Fe2CoGa", "space_group": "F-43m", "property": "relaxed structure and ground state", "method": {"name": "PBE", "program": "VASP 6.6.1", "in_general": "The crystal is relaxed with density functional theory in VASP, a plane-wave PAW code, using PBE, a GGA functional, with spin. DFT starts from a learned potential's guess (PET-MAD or PET-OMat) where that lies near the starting structure, and from the starting structure too where the guess goes far. A few collinear magnetic orders are tried wherever a moment survives, and the relaxation keeps the starting symmetry unless such an order lowers it. All this is at 0 K, for perfectly ordered crystals, without zero-point energy, spin–orbit coupling, a Hubbard U or long-range dispersion forces. VASP gives the energies, forces and stresses, and our own optimiser moves the atoms and the cell, with the stress corrected for the finite cutoff."}, "structure": {"cell": {"a": 5.731}, "sites": [["Fe", "4a", 0, 0, 0], ["Fe", "4c", 0.25, 0.25, 0.25], ["Co", "4b", 0.5, 0.5, 0.5], ["Ga", "4d", 0.75, 0.75, 0.75]], "relaxed_in": "PBE", "starting_structure": "a calculated one from the Materials Project", "before_relaxation": {"space_group": "F-43m", "cell": {"a": 5.711}, "sites": [["Fe", "4a", 0, 0, 0], ["Fe", "4c", 0.25, 0.25, 0.25], ["Co", "4b", 0.5, 0.5, 0.5], ["Ga", "4d", 0.75, 0.75, 0.75]]}}, "values": {"volume_Å3_per_atom": 11.76, "density_g_per_cm3": 8.48, "formation_energy_eV_per_atom": -0.14, "band_gap_eV": 0.0, "magnetic_order": "ferromagnetic", "net_spin_moment_μB_per_formula_unit": 5.3, "largest_atomic_spin_moment_μB": 2.56}, "notes_on_the_results": {"notes": ["Relaxed Fe₂CoGa: space group F-43m, 4 atoms in the primitive cell, 11.76 Å³ per atom, 8.48 g/cm³", "Neighbours: Fe1 has 4 Fe at 2.48 Å, 4 Ga at 2.48 Å and 6 Co at 2.87 Å. Fe2 has 4 Fe at 2.48 Å, 4 Co at 2.48 Å and 6 Ga at 2.87 Å. Co has 10 Fe (4 at 2.48 and 6 at 2.87 Å) and 4 Ga at 2.48 Å. Ga has 10 Fe (4 at 2.48 and 6 at 2.87 Å) and 4 Co at 2.48 Å.", "Formation energy: −0.140 eV per atom, from ferromagnetic bcc Fe (space group Im-3m), ferromagnetic hcp Co (space group P6_3/mmc) and α-Ga (space group Cmce).", "Magnetism: ferromagnetic, with a net moment of 5.30 μB per formula unit (μ₀M = 1.313 T). The moments within atomic spheres, whose radii are about 0.4 of each atom's shortest bond and so grow with it, are Fe1 1.81, Fe2 2.56, Co 1.14, Ga −0.06 μB.", "This is the lowest state found from 17 collinear starts. On the structure relaxed from parallel spins, rougher runs with fewer k-points give the states these energies in meV per Fe or Co atom, by the share of pairs that are opposed: parallel, 0; 1/4 of Fe1–Fe2 at 2.48 Å and 1/3 of Co–Fe1 at 2.87 Å (0.9 μB on Co), +77; 1/4 of Fe1–Fe2 at 2.48 Å and half of Co–Fe1 at 2.87 Å (0.9 μB on Co), +82; all of Fe1–Fe2 at 2.48 Å and all of Co–Fe1 at 2.87 Å (0.8 μB on Co), +222. With each relaxed and with the full k-points, the best other state lies 80 meV per Fe or Co atom higher. The list leaves out further states, from +118 up.", "Band gap (PBE): none, so it is a metal. The density of states at the Fermi level, averaged over about 0.1 eV, is 0.93 per eV per atom. Its spin polarisation is 39%, in favour of the minority spin."]}, "run_times": {"this_calculation": ["The learned potential PET-OMat, first guess at the structure, which DFT may not use (4 atoms): 11 s on 4 vCPUs (AMD EPYC).", "VASP, PBE single point, 19 runs: from 10 s (4 atoms, 8×8×8 k-mesh, light settings) to 20 min (8 atoms, 256 k-points, spin-polarised, light settings) on 16 vCPUs, summing to 51 min.", "VASP, PBE single point (16 atoms, 128 k-points, spin-polarised, light settings): 3.5 min on 32 vCPUs (Intel Xeon).", "The learned potential PET-OMat, finite-difference Hessian to precondition DFT's relaxation, 3 runs: from 6 s (4 atoms) to 20 s (8 atoms) on 4 vCPUs, summing to 36 s.", "VASP, PBE relaxation, 3 runs (spin-polarised, 2 steps): from 53 s (4 atoms, 432 k-points) to 1.8 min (8 atoms, 242 k-points) on 16 vCPUs, summing to 4.2 min.", "VASP, PBE single point with band energies (4 atoms, 13×13×13 k-mesh, bands at 96 k-points, spin-polarised): 82 s on 16 vCPUs (AMD EPYC).", "Together these used 17 vCPU-hours."]}}